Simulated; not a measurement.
{"material": "amorphous Zn₀.₉Ga₀.₁O₀.₇₆N₀.₁₉ on GaN", "family": "amorphous insulators on GaN and silicon carbide", "design": {"channel": "GaN", "host": "Zn", "guest": "Ga", "share": 0.1, "nitrogen": 0.2}, "what": "one periodic stack of amorphous Zn₀.₉Ga₀.₁O₀.₇₆N₀.₁₉ and GaN(0001), with two interfaces", "formula": "Ga128Zn70H18N136O67", "method": "Quenched from the melt with the learned potential PET-MAD, and partly relaxed in r²SCAN with the channel's inner planes held. The barriers use this stack's line-up, HSE06 edges for the channel, and dielectric-dependent PBE0 edges for the vibrating glass. The channel is two mirrored halves, whose backs are capped with hydrogen and face each other across a gap.", "check_against_measurements": {"summary": "Barriers for holes were compared with 18 photoemission values from three groups, mostly of simple oxides on GaN. A change of insulator within one group's values was 0.63 eV off, against 1.03 eV for predicting no change, but among the metal oxides alone it was hardly better than predicting no change. Barriers for electrons failed the same check (1.6 eV off, no better than no change), and oxynitrides, the interface's own dipole and the other properties are unchecked.", "properties": {"barrier for holes": {"bar": "missed, with an error in a change of 0.63 eV, where 0.5 was allowed and predicting no change gives 1.03", "least_change_taken_as_resolved": "0.65 eV"}}, "failed": {"barrier for electrons": "an error in a change of 1.63 eV, against a bar of 0.50 and 1.60 for predicting no change"}}, "known_limit": "Against 12 measured cases on GaN and SiC, ten of this method's conduction edges were within about 0.8 eV, as often high as low. MgO's was about 3 eV too low, and that of an oxide of Al and Ti 1.5 eV too high. So a change in the barrier for electrons between insulators was no better than predicting none.", "caveats": ["By our own rule, a cell is partly crystallised if its cations' strongest Bragg peak is over half a perfect crystal's. Glassy ones have 0.15 to 0.4 of it, and some lie between.", "The hybrid's gaps of these glasses can miss those of real films by about 2 eV either way. Silica's is 9.9 eV against a measured 8.9 (Afanas'ev and Stesmans, 2000), and MgO's barriers on GaN are 2.3 eV for holes and 0.1 for electrons, against a measured 1.2 and 2.8 (Supardan and colleagues, 2019)."], "against_photoemission": "This very pair wasn't compared. In the check's ZnO on GaN, the barrier for holes is 0.71 eV below one group's measured value. Nitrogen moves the valence edge, and this design may miss by another amount.", "quench_ps": 15.3, "partly_crystallised": false, "strongest_bragg_peak_of_the_cations": 0.253, "barriers_ev": {"electrons": -0.632, "holes": -0.279}, "r2scan_gap_at_one_k_point_ev": 1.065, "largest_force_left_ev_angstrom": 0.119, "structure_from_learned_potential": {"lattice_angstrom": [[9.567, 5.524, 0.0], [-9.567, 5.524, 0.0], [0.0, 0.0, 49.728]], "sites_fractional": [["Ga", 0.9985, 0.4982, 0.564], ["Ga", 0.1627, 0.8295, 0.5651], ["Ga", 0.9967, 0.001, 0.5668], ["Ga", 0.1642, 0.3317, 0.5645], ["Ga", 0.3303, 0.665, 0.563], ["Ga", 0.3295, 0.1629, 0.5634], ["Ga", 0.4968, 0.4938, 0.5602], ["Ga", 0.6639, 0.8327, 0.5647], ["Ga", 0.4964, 0.9995, 0.5648], ["Ga", 0.6669, 0.3305, 0.5639], ["Ga", 0.8284, 0.6648, 0.5641], ["Ga", 0.8296, 0.1644, 0.5652], ["N", 0.1637, 0.6641, 0.551], ["N", 0.3298, 0.9968, 0.5515], ["N", 0.1636, 0.1653, 0.552], ["N", 0.3292, 0.4972, 0.5508], ["N", 0.4981, 0.8332, 0.5518], ["N", 0.4976, 0.3266, 0.5501], ["N", 0.6636, 0.6663, 0.5512], ["N", 0.8306, 0.9987, 0.5522], ["N", 0.6645, 0.1625, 0.5513], ["N", 0.8328, 0.5006, 0.5514], ["N", 0.9957, 0.833, 0.552], ["N", 0.9971, 0.3301, 0.5519], ["Ga", 0.166, 0.6667, 0.5119], ["Ga", 0.3329, 0.9993, 0.5121], ["Ga", 0.1658, 0.1661, 0.5123], ["Ga", 0.3319, 0.4995, 0.5115], ["Ga", 0.5002, 0.8338, 0.5122], ["Ga", 0.4998, 0.3315, 0.5113], ["Ga", 0.6674, 0.6677, 0.5117], ["Ga", 0.8336, 0.0001, 0.5126], ["Ga", 0.6665, 0.1659, 0.5121], ["Ga", 0.8334, 0.5003, 0.512], ["Ga", 0.9998, 0.8339, 0.5126], ["Ga", 0.9994, 0.3327, 0.5123], ["N", 0.0, 0.5, 0.4991], ["N", 0.1667, 0.8333, 0.4991], ["N", 0.0, 0.0, 0.4991], ["N", 0.1667, 0.3333, 0.4991], ["N", 0.3333, 0.6667, 0.4991], ["N", 0.3333, 0.1667, 0.4991], ["N", 0.5, 0.5, 0.4991], ["N", 0.6667, 0.8333, 0.4991], ["N", 0.5, 0.0, 0.4991], ["N", 0.6667, 0.3333, 0.4991], ["N", 0.8333, 0.6667, 0.4991], ["N", 0.8333, 0.1667, 0.4991], ["Ga", 0.0, 0.5, 0.4598], ["Ga", 0.1667, 0.8333, 0.4598], ["Ga", 0.0, 0.0, 0.4598], ["Ga", 0.1667, 0.3333, 0.4598], ["Ga", 0.3333, 0.6667, 0.4598], ["Ga", 0.3333, 0.1667, 0.4598], ["Ga", 0.5, 0.5, 0.4598], ["Ga", 0.6667, 0.8333, 0.4598], ["Ga", 0.5, 0.0, 0.4598], ["Ga", 0.6667, 0.3333, 0.4598], ["Ga", 0.8333, 0.6667, 0.4598], ["Ga", 0.8333, 0.1667, 0.4598], ["N", 0.1667, 0.6667, 0.4469], ["N", 0.3333, 1.0, 0.4469], ["N", 0.1667, 0.1667, 0.4469], ["N", 0.3333, 0.5, 0.4469], ["N", 0.5, 0.8333, 0.4469], ["N", 0.5, 0.3333, 0.4469], ["N", 0.6667, 0.6667, 0.4469], ["N", 0.8333, 1.0, 0.4469], ["N", 0.6667, 0.1667, 0.4469], ["N", 0.8333, 0.5, 0.4469], ["N", 0.0, 0.8333, 0.4469], ["N", 1.0, 0.3333, 0.4469], ["Ga", 0.1667, 0.6667, 0.4075], ["Ga", 0.3333, 1.0, 0.4075], ["Ga", 0.1667, 0.1667, 0.4075], ["Ga", 0.3333, 0.5, 0.4075], ["Ga", 0.5, 0.8333, 0.4075], ["Ga", 0.5, 0.3333, 0.4075], ["Ga", 0.6667, 0.6667, 0.4075], ["Ga", 0.8333, 1.0, 0.4075], ["Ga", 0.6667, 0.1667, 0.4075], ["Ga", 0.8333, 0.5, 0.4075], ["Ga", 0.0, 0.8333, 0.4075], ["Ga", 1.0, 0.3333, 0.4075], ["N", 0.0, 0.5, 0.3947], ["N", 0.1667, 0.8333, 0.3947], ["N", 0.0, 0.0, 0.3947], ["N", 0.1667, 0.3333, 0.3947], ["N", 0.3333, 0.6667, 0.3947], ["N", 0.3333, 0.1667, 0.3947], ["N", 0.5, 0.5, 0.3947], ["N", 0.6667, 0.8333, 0.3947], ["N", 0.5, 0.0, 0.3947], ["N", 0.6667, 0.3333, 0.3947], ["N", 0.8333, 0.6667, 0.3947], ["N", 0.8333, 0.1667, 0.3947], ["Ga", 0.0, 0.5, 0.3553], ["Ga", 0.1667, 0.8333, 0.3553], ["Ga", 0.0, 0.0, 0.3553], ["Ga", 0.1667, 0.3333, 0.3553], ["Ga", 0.3333, 0.6667, 0.3553], ["Ga", 0.3333, 0.1667, 0.3553], ["Ga", 0.5, 0.5, 0.3553], ["Ga", 0.6667, 0.8333, 0.3553], ["Ga", 0.5, 0.0, 0.3553], ["Ga", 0.6667, 0.3333, 0.3553], ["Ga", 0.8333, 0.6667, 0.3553], ["Ga", 0.8333, 0.1667, 0.3553], ["N", 0.1667, 0.6667, 0.3424], ["N", 0.3333, 1.0, 0.3424], ["N", 0.1667, 0.1667, 0.3424], ["N", 0.3333, 0.5, 0.3424], ["N", 0.5, 0.8333, 0.3424], ["N", 0.5, 0.3333, 0.3424], ["N", 0.6667, 0.6667, 0.3424], ["N", 0.8333, 1.0, 0.3424], ["N", 0.6667, 0.1667, 0.3424], ["N", 0.8333, 0.5, 0.3424], ["N", 0.0, 0.8333, 0.3424], ["N", 1.0, 0.3333, 0.3424], ["H", 0.3333, 1.0, 0.3219], ["H", 0.1667, 0.1667, 0.3219], ["H", 0.3333, 0.5, 0.3219], ["H", 0.5, 0.8333, 0.3219], ["H", 0.6667, 0.6667, 0.3219], ["H", 0.6667, 0.1667, 0.3219], ["H", 0.8333, 0.5, 0.3219], ["H", 0.0, 0.8333, 0.3219], ["H", 1.0, 0.3333, 0.3219], ["Ga", 0.9991, 0.5001, 0.0015], ["Ga", 0.1665, 0.8347, 0.0011], ["Ga", 0.0046, 0.0081, 0.0004], ["Ga", 0.168, 0.3378, 1.0], ["Ga", 0.3351, 0.6685, 0.0019], ["Ga", 0.3363, 0.1716, 0.0011], ["Ga", 0.501, 0.5033, 0.9987], ["Ga", 0.6694, 0.8369, 0.0009], ["Ga", 0.5045, 0.0021, 0.9994], ["Ga", 0.6665, 0.3354, 0.9986], ["Ga", 0.8332, 0.6678, 0.0013], ["Ga", 0.8343, 0.1716, 0.9999], ["N", 0.1655, 0.6683, 0.0133], ["N", 0.3356, 0.0014, 0.0119], ["N", 0.1697, 0.1702, 0.0135], ["N", 0.3361, 0.5028, 0.0131], ["N", 0.5031, 0.8368, 0.0132], ["N", 0.5015, 0.3374, 0.0128], ["N", 0.6673, 0.6696, 0.013], ["N", 0.8363, 0.0049, 0.0124], ["N", 0.6672, 0.1685, 0.0126], ["N", 0.8337, 0.5017, 0.0131], ["N", 0.0014, 0.8381, 0.0125], ["N", 0.9993, 0.3352, 0.0135], ["Ga", 0.1663, 0.6666, 0.0527], ["Ga", 0.3342, 0.0005, 0.0521], ["Ga", 0.1672, 0.1673, 0.0525], ["Ga", 0.3341, 0.4998, 0.0522], ["Ga", 0.5007, 0.8343, 0.0525], ["Ga", 0.5008, 0.3345, 0.052], ["Ga", 0.666, 0.6664, 0.0523], ["Ga", 0.8339, 0.001, 0.0522], ["Ga", 0.6669, 0.1672, 0.0519], ["Ga", 0.8329, 0.4995, 0.0523], ["Ga", 0.0001, 0.8341, 0.0523], ["Ga", 0.0, 0.3332, 0.0525], ["N", 0.0, 0.5, 0.0651], ["N", 0.1667, 0.8333, 0.0651], ["N", 0.0, 0.0, 0.0651], ["N", 0.1667, 0.3333, 0.0651], ["N", 0.3333, 0.6667, 0.0651], ["N", 0.3333, 0.1667, 0.0651], ["N", 0.5, 0.5, 0.0651], ["N", 0.6667, 0.8333, 0.0651], ["N", 0.5, 0.0, 0.0651], ["N", 0.6667, 0.3333, 0.0651], ["N", 0.8333, 0.6667, 0.0651], ["N", 0.8333, 0.1667, 0.0651], ["Ga", 0.0, 0.5, 0.1045], ["Ga", 0.1667, 0.8333, 0.1045], ["Ga", 0.0, 0.0, 0.1045], ["Ga", 0.1667, 0.3333, 0.1045], ["Ga", 0.3333, 0.6667, 0.1045], ["Ga", 0.3333, 0.1667, 0.1045], ["Ga", 0.5, 0.5, 0.1045], ["Ga", 0.6667, 0.8333, 0.1045], ["Ga", 0.5, 0.0, 0.1045], ["Ga", 0.6667, 0.3333, 0.1045], ["Ga", 0.8333, 0.6667, 0.1045], ["Ga", 0.8333, 0.1667, 0.1045], ["N", 0.1667, 0.6667, 0.1173], ["N", 0.3333, 1.0, 0.1173], ["N", 0.1667, 0.1667, 0.1173], ["N", 0.3333, 0.5, 0.1173], ["N", 0.5, 0.8333, 0.1173], ["N", 0.5, 0.3333, 0.1173], ["N", 0.6667, 0.6667, 0.1173], ["N", 0.8333, 1.0, 0.1173], ["N", 0.6667, 0.1667, 0.1173], ["N", 0.8333, 0.5, 0.1173], ["N", 0.0, 0.8333, 0.1173], ["N", 1.0, 0.3333, 0.1173], ["Ga", 0.1667, 0.6667, 0.1567], ["Ga", 0.3333, 1.0, 0.1567], ["Ga", 0.1667, 0.1667, 0.1567], ["Ga", 0.3333, 0.5, 0.1567], ["Ga", 0.5, 0.8333, 0.1567], ["Ga", 0.5, 0.3333, 0.1567], ["Ga", 0.6667, 0.6667, 0.1567], ["Ga", 0.8333, 1.0, 0.1567], ["Ga", 0.6667, 0.1667, 0.1567], ["Ga", 0.8333, 0.5, 0.1567], ["Ga", 0.0, 0.8333, 0.1567], ["Ga", 1.0, 0.3333, 0.1567], ["N", 0.0, 0.5, 0.1696], ["N", 0.1667, 0.8333, 0.1696], ["N", 0.0, 0.0, 0.1696], ["N", 0.1667, 0.3333, 0.1696], ["N", 0.3333, 0.6667, 0.1696], ["N", 0.3333, 0.1667, 0.1696], ["N", 0.5, 0.5, 0.1696], ["N", 0.6667, 0.8333, 0.1696], ["N", 0.5, 0.0, 0.1696], ["N", 0.6667, 0.3333, 0.1696], ["N", 0.8333, 0.6667, 0.1696], ["N", 0.8333, 0.1667, 0.1696], ["Ga", 0.0, 0.5, 0.2089], ["Ga", 0.1667, 0.8333, 0.2089], ["Ga", 0.0, 0.0, 0.2089], ["Ga", 0.1667, 0.3333, 0.2089], ["Ga", 0.3333, 0.6667, 0.2089], ["Ga", 0.3333, 0.1667, 0.2089], ["Ga", 0.5, 0.5, 0.2089], ["Ga", 0.6667, 0.8333, 0.2089], ["Ga", 0.5, 0.0, 0.2089], ["Ga", 0.6667, 0.3333, 0.2089], ["Ga", 0.8333, 0.6667, 0.2089], ["Ga", 0.8333, 0.1667, 0.2089], ["N", 0.1667, 0.6667, 0.2218], ["N", 0.3333, 1.0, 0.2218], ["N", 0.1667, 0.1667, 0.2218], ["N", 0.3333, 0.5, 0.2218], ["N", 0.5, 0.8333, 0.2218], ["N", 0.5, 0.3333, 0.2218], ["N", 0.6667, 0.6667, 0.2218], ["N", 0.8333, 1.0, 0.2218], ["N", 0.6667, 0.1667, 0.2218], ["N", 0.8333, 0.5, 0.2218], ["N", 0.0, 0.8333, 0.2218], ["N", 1.0, 0.3333, 0.2218], ["H", 0.3333, 1.0, 0.2423], ["H", 0.1667, 0.1667, 0.2423], ["H", 0.3333, 0.5, 0.2423], ["H", 0.5, 0.8333, 0.2423], ["H", 0.6667, 0.6667, 0.2423], ["H", 0.6667, 0.1667, 0.2423], ["H", 0.8333, 0.5, 0.2423], ["H", 0.0, 0.8333, 0.2423], ["H", 1.0, 0.3333, 0.2423], ["N", 0.033, 0.0598, 0.7016], ["N", 0.9946, 0.0047, 0.6055], ["Zn", 0.611, 0.9769, 0.6699], ["O", 0.9973, 0.4912, 0.6019], ["Zn", 0.4533, 0.1317, 0.6668], ["Zn", 0.1069, 0.2674, 0.8893], ["Zn", 0.9951, 0.3279, 0.6193], ["O", 0.0147, 0.0196, 0.9617], ["Zn", 0.8207, 0.2098, 0.6761], ["O", 0.8377, 0.1775, 0.9614], ["Zn", 0.6748, 0.6812, 0.9478], ["O", 0.3305, 0.1691, 0.9628], ["Zn", 0.2775, 0.6834, 0.7458], ["Zn", 0.9285, 0.9827, 0.8918], ["Zn", 0.6307, 0.8082, 0.7396], ["Zn", 0.6584, 0.5871, 0.7114], ["O", 0.1416, 0.9011, 0.7158], ["Zn", 0.4865, 0.8272, 0.6185], ["O", 0.4796, 0.5649, 0.6429], ["Zn", 0.3986, 0.3888, 0.6674], ["O", 0.507, 0.9894, 0.8175], ["O", 0.4938, 0.2533, 0.8015], ["Zn", 0.084, 0.1512, 0.7376], ["O", 0.6149, 0.8708, 0.8532], ["Zn", 0.4974, 0.8248, 0.9456], ["O", 0.212, 0.2014, 0.9123], ["Zn", 0.3366, 0.4995, 0.6157], ["O", 0.1591, 0.8263, 0.9615], ["O", 0.4755, 0.5371, 0.696], ["Zn", 0.9307, 0.7239, 0.8945], ["Zn", 0.835, 0.0069, 0.9451], ["Zn", 0.0958, 0.2526, 0.6819], ["Zn", 0.5552, 0.3389, 0.8369], ["N", 0.5153, 0.1263, 0.7444], ["O", 0.3436, 0.6468, 0.8137], ["O", 0.4905, 0.4746, 0.5973], ["N", 0.0019, 0.5711, 0.8187], ["N", 0.9961, 0.3263, 0.9088], ["Zn", 0.831, 0.9993, 0.6208], ["Ga", 0.0061, 0.509, 0.6712], ["O", 0.3096, 0.3946, 0.7974], ["Zn", 0.6346, 0.2518, 0.7747], ["Zn", 0.8152, 0.1222, 0.7777], ["O", 0.6566, 0.8276, 0.603], ["O", 0.1663, 0.3368, 0.6031], ["O", 0.508, 0.3229, 0.6494], ["Zn", 0.4703, 0.674, 0.6731], ["O", 0.0018, 0.3396, 0.6598], ["Zn", 0.1019, 0.7164, 0.7124], ["Zn", 0.9622, 0.8767, 0.7301], ["Zn", 0.9159, 0.3738, 0.83], ["O", 0.0746, 0.3414, 0.8222], ["Zn", 0.6638, 0.1813, 0.9428], ["Ga", 0.4498, 0.3726, 0.7832], ["Ga", 0.4885, 0.2589, 0.7253], ["Zn", 0.3403, 0.0075, 0.9478], ["O", 0.8383, 0.6746, 0.9637], ["O", 0.2921, 0.449, 0.8722], ["O", 0.7162, 0.4839, 0.8506], ["Zn", 0.6595, 0.1688, 0.6201], ["O", 0.8431, 0.0291, 0.8091], ["O", 0.6743, 0.845, 0.9628], ["O", 0.6422, 0.9627, 0.7632], ["Zn", 0.1577, 0.162, 0.621], ["O", 0.8789, 0.8339, 0.9172], ["N", 0.6402, 0.1664, 0.6602], ["Zn", 0.1205, 0.7368, 0.8409], ["N", 0.1553, 0.8214, 0.603], ["Zn", 0.3294, 0.9532, 0.7359], ["O", 0.4895, 0.735, 0.9124], ["O", 0.3311, 0.693, 0.9654], ["O", 0.7695, 0.4557, 0.7601], ["Zn", 0.4341, 0.8048, 0.8382], ["Ga", 0.1867, 0.1967, 0.9479], ["Zn", 0.1856, 0.6581, 0.7962], ["Zn", 0.9266, 0.473, 0.7808], ["O", 0.161, 0.6431, 0.6552], ["N", 0.6676, 0.3368, 0.9612], ["Zn", 0.1349, 0.8873, 0.7835], ["Zn", 0.8167, 0.1969, 0.8907], ["O", 0.5182, 0.5147, 0.9616], ["O", 0.3648, 0.1776, 0.6976], ["O", 0.8141, 0.663, 0.603], ["O", 0.1135, 0.5107, 0.7656], ["N", 0.4593, 0.8173, 0.6564], ["N", 0.1586, 0.3315, 0.963], ["O", 0.2768, 0.7318, 0.8627], ["Zn", 0.4714, 0.1528, 0.8915], ["N", 0.7656, 0.7389, 0.7348], ["Zn", 0.3249, 0.6227, 0.8905], ["Zn", 0.842, 0.9756, 0.6932], ["Ga", 0.0109, 0.331, 0.9463], ["Zn", 0.1462, 0.0157, 0.8531], ["Zn", 0.36, 0.4732, 0.7287], ["Ga", 0.5055, 0.3267, 0.6126], ["O", 0.082, 0.8284, 0.8715], ["O", 0.3121, 0.7954, 0.7127], ["O", 0.7834, 0.0166, 0.9081], ["O", 0.3286, 0.6591, 0.6006], ["O", 0.643, 0.4039, 0.706], ["N", 0.8664, 0.5471, 0.9082], ["Zn", 0.2654, 0.4629, 0.8336], ["Zn", 0.1629, 0.6649, 0.6173], ["O", 0.0528, 0.9875, 0.7645], ["O", 0.9914, 0.2233, 0.7591], ["O", 0.5075, 0.9999, 0.9611], ["N", 0.0013, 0.5258, 0.709], ["Zn", 0.6244, 0.869, 0.8897], ["O", 0.4902, 0.9979, 0.603], ["Zn", 0.3005, 0.8127, 0.6726], ["N", 0.6669, 0.3305, 0.6016], ["O", 0.8215, 0.2432, 0.7152], ["Zn", 0.3621, 0.3332, 0.8871], ["O", 0.5184, 0.3533, 0.9055], ["Zn", 0.9965, 0.836, 0.6117], ["Zn", 0.8135, 0.4245, 0.723], ["O", 0.1923, 0.9361, 0.8226], ["O", 0.1741, 0.3473, 0.7169], ["Zn", 0.5168, 0.354, 0.9447], ["O", 0.3465, 0.9907, 0.9107], ["O", 0.7962, 0.2741, 0.7945], ["Zn", 0.2416, 0.8292, 0.8914], ["Zn", 0.8187, 0.4993, 0.9452], ["Zn", 0.6521, 0.0784, 0.7286], ["O", 0.2161, 0.2242, 0.6575], ["O", 0.3345, 0.1683, 0.6023], ["Zn", 0.3096, 0.9842, 0.6181], ["Ga", 0.1718, 0.6661, 0.95], ["Zn", 0.9994, 0.4939, 0.902], ["O", 0.8091, 0.0294, 0.6582], ["N", 0.0492, 0.1037, 0.8655], ["Zn", 0.9042, 0.92, 0.7922], ["Zn", 0.9951, 0.8424, 0.9476], ["O", 0.8271, 0.1659, 0.6034], ["O", 0.0116, 0.5027, 0.9624], ["Zn", 0.974, 0.1536, 0.8365], ["O", 0.4028, 0.1856, 0.857], ["N", 0.2695, 0.8277, 0.7716], ["Zn", 0.1256, 0.351, 0.7843], ["O", 0.4192, 0.3478, 0.7468], ["O", 0.8558, 0.511, 0.6548], ["O", 0.8226, 0.2072, 0.8518], ["Zn", 0.6935, 0.0404, 0.832], ["O", 0.6632, 0.9309, 0.7074], ["Zn", 0.7032, 0.4182, 0.8892], ["Zn", 0.0247, 0.3797, 0.73], ["Zn", 0.3898, 0.0691, 0.8235], ["Zn", 0.6839, 0.366, 0.6681], ["Zn", 0.7552, 0.6286, 0.7669], ["Zn", 0.4531, 0.6138, 0.788], ["Zn", 0.8406, 0.6046, 0.8231], ["Ga", 0.1841, 0.0437, 0.6865], ["O", 0.2643, 0.9746, 0.6599], ["Zn", 0.4709, 0.9376, 0.7793], ["O", 0.897, 0.7461, 0.7958], ["O", 0.4344, 0.6485, 0.75], ["O", 0.1841, 0.6556, 0.9138], ["O", 0.6596, 0.21, 0.9037], ["Zn", 0.829, 0.4961, 0.6163], ["O", 0.5914, 0.554, 0.7908], ["Zn", 0.637, 0.6493, 0.6168]]}, "structure_after_r2scan": {"lattice_angstrom": [[9.567, 5.524, 0.0], [-9.567, 5.524, 0.0], [0.0, 0.0, 49.728]], "sites_fractional": [["Ga", 0.9991, 0.4987, 0.5641], ["Ga", 0.1642, 0.8297, 0.5652], ["Ga", 0.999, 0.0026, 0.5669], ["Ga", 0.1648, 0.334, 0.5638], ["Ga", 0.3315, 0.6636, 0.564], ["Ga", 0.3307, 0.1638, 0.5636], ["Ga", 0.4962, 0.494, 0.561], ["Ga", 0.665, 0.8337, 0.5647], ["Ga", 0.4971, 0.9993, 0.5651], ["Ga", 0.6675, 0.3312, 0.5641], ["Ga", 0.8296, 0.6657, 0.5642], ["Ga", 0.8305, 0.1651, 0.5652], ["N", 0.1657, 0.6642, 0.5512], ["N", 0.331, 0.9978, 0.5515], ["N", 0.1652, 0.1666, 0.5518], ["N", 0.3309, 0.4983, 0.5505], ["N", 0.4981, 0.8328, 0.5519], ["N", 0.4985, 0.3278, 0.5502], ["N", 0.6638, 0.6662, 0.5513], ["N", 0.8322, 0.9996, 0.5521], ["N", 0.6649, 0.1629, 0.5514], ["N", 0.8334, 0.5013, 0.5513], ["N", 0.9972, 0.8339, 0.5521], ["N", 0.9965, 0.3309, 0.5515], ["Ga", 0.1664, 0.6666, 0.5122], ["Ga", 0.3332, 0.9995, 0.5123], ["Ga", 0.1661, 0.1662, 0.5124], ["Ga", 0.3324, 0.4998, 0.5116], ["Ga", 0.4999, 0.8336, 0.5124], ["Ga", 0.4998, 0.3317, 0.5115], ["Ga", 0.6672, 0.6675, 0.5119], ["Ga", 0.8338, 0.0003, 0.5127], ["Ga", 0.6665, 0.1658, 0.5123], ["Ga", 0.8335, 0.5004, 0.5122], ["Ga", 0.9999, 0.834, 0.5128], ["Ga", 0.9992, 0.3328, 0.5122], ["N", 0.0, 0.5, 0.4991], ["N", 0.1667, 0.8333, 0.4991], ["N", 0.0, 0.0, 0.4991], ["N", 0.1667, 0.3333, 0.4991], ["N", 0.3333, 0.6667, 0.4991], ["N", 0.3333, 0.1667, 0.4991], ["N", 0.5, 0.5, 0.4991], ["N", 0.6667, 0.8333, 0.4991], ["N", 0.5, 0.0, 0.4991], ["N", 0.6667, 0.3333, 0.4991], ["N", 0.8333, 0.6667, 0.4991], ["N", 0.8333, 0.1667, 0.4991], ["Ga", 0.0, 0.5, 0.4598], ["Ga", 0.1667, 0.8333, 0.4598], ["Ga", 0.0, 0.0, 0.4598], ["Ga", 0.1667, 0.3333, 0.4598], ["Ga", 0.3333, 0.6667, 0.4598], ["Ga", 0.3333, 0.1667, 0.4598], ["Ga", 0.5, 0.5, 0.4598], ["Ga", 0.6667, 0.8333, 0.4598], ["Ga", 0.5, 0.0, 0.4598], ["Ga", 0.6667, 0.3333, 0.4598], ["Ga", 0.8333, 0.6667, 0.4598], ["Ga", 0.8333, 0.1667, 0.4598], ["N", 0.1667, 0.6667, 0.4469], ["N", 0.3333, 1.0, 0.4469], ["N", 0.1667, 0.1667, 0.4469], ["N", 0.3333, 0.5, 0.4469], ["N", 0.5, 0.8333, 0.4469], ["N", 0.5, 0.3333, 0.4469], ["N", 0.6667, 0.6667, 0.4469], ["N", 0.8333, 1.0, 0.4469], ["N", 0.6667, 0.1667, 0.4469], ["N", 0.8333, 0.5, 0.4469], ["N", 0.0, 0.8333, 0.4469], ["N", 1.0, 0.3333, 0.4469], ["Ga", 0.1667, 0.6667, 0.4075], ["Ga", 0.3333, 1.0, 0.4075], ["Ga", 0.1667, 0.1667, 0.4075], ["Ga", 0.3333, 0.5, 0.4075], ["Ga", 0.5, 0.8333, 0.4075], ["Ga", 0.5, 0.3333, 0.4075], ["Ga", 0.6667, 0.6667, 0.4075], ["Ga", 0.8333, 1.0, 0.4075], ["Ga", 0.6667, 0.1667, 0.4075], ["Ga", 0.8333, 0.5, 0.4075], ["Ga", 0.0, 0.8333, 0.4075], ["Ga", 1.0, 0.3333, 0.4075], ["N", 0.0, 0.5, 0.3947], ["N", 0.1667, 0.8333, 0.3947], ["N", 0.0, 0.0, 0.3947], ["N", 0.1667, 0.3333, 0.3947], ["N", 0.3333, 0.6667, 0.3947], ["N", 0.3333, 0.1667, 0.3947], ["N", 0.5, 0.5, 0.3947], ["N", 0.6667, 0.8333, 0.3947], ["N", 0.5, 0.0, 0.3947], ["N", 0.6667, 0.3333, 0.3947], ["N", 0.8333, 0.6667, 0.3947], ["N", 0.8333, 0.1667, 0.3947], ["Ga", 0.0, 0.5, 0.3553], ["Ga", 0.1667, 0.8333, 0.3553], ["Ga", 0.0, 0.0, 0.3553], ["Ga", 0.1667, 0.3333, 0.3553], ["Ga", 0.3333, 0.6667, 0.3553], ["Ga", 0.3333, 0.1667, 0.3553], ["Ga", 0.5, 0.5, 0.3553], ["Ga", 0.6667, 0.8333, 0.3553], ["Ga", 0.5, 0.0, 0.3553], ["Ga", 0.6667, 0.3333, 0.3553], ["Ga", 0.8333, 0.6667, 0.3553], ["Ga", 0.8333, 0.1667, 0.3553], ["N", 0.1667, 0.6667, 0.3424], ["N", 0.3333, 1.0, 0.3424], ["N", 0.1667, 0.1667, 0.3424], ["N", 0.3333, 0.5, 0.3424], ["N", 0.5, 0.8333, 0.3424], ["N", 0.5, 0.3333, 0.3424], ["N", 0.6667, 0.6667, 0.3424], ["N", 0.8333, 1.0, 0.3424], ["N", 0.6667, 0.1667, 0.3424], ["N", 0.8333, 0.5, 0.3424], ["N", 0.0, 0.8333, 0.3424], ["N", 1.0, 0.3333, 0.3424], ["H", 0.3333, 1.0, 0.3219], ["H", 0.1667, 0.1667, 0.3219], ["H", 0.3333, 0.5, 0.3219], ["H", 0.5, 0.8333, 0.3219], ["H", 0.6667, 0.6667, 0.3219], ["H", 0.6667, 0.1667, 0.3219], ["H", 0.8333, 0.5, 0.3219], ["H", 0.0, 0.8333, 0.3219], ["H", 1.0, 0.3333, 0.3219], ["Ga", 0.0002, 0.4996, 0.0013], ["Ga", 0.167, 0.8343, 0.0005], ["Ga", 0.0054, 0.0074, 0.9999], ["Ga", 0.1697, 0.3369, 0.9995], ["Ga", 0.3359, 0.6685, 0.0018], ["Ga", 0.3374, 0.171, 0.0008], ["Ga", 0.5035, 0.5046, 0.9981], ["Ga", 0.6703, 0.8359, 0.0006], ["Ga", 0.5055, 0.0013, 0.9991], ["Ga", 0.6669, 0.3346, 0.9985], ["Ga", 0.8333, 0.667, 0.0009], ["Ga", 0.8355, 0.1716, 0.9998], ["N", 0.1663, 0.6684, 0.0132], ["N", 0.3364, 0.0007, 0.0118], ["N", 0.1705, 0.1693, 0.0133], ["N", 0.3374, 0.5027, 0.0129], ["N", 0.5042, 0.8364, 0.0132], ["N", 0.502, 0.3376, 0.0127], ["N", 0.6685, 0.6694, 0.0131], ["N", 0.8375, 0.0047, 0.0123], ["N", 0.6681, 0.1678, 0.0127], ["N", 0.8349, 0.5012, 0.0131], ["N", 0.0023, 0.8378, 0.0124], ["N", 0.0013, 0.3352, 0.0134], ["Ga", 0.1663, 0.6667, 0.0525], ["Ga", 0.3342, 0.0003, 0.0519], ["Ga", 0.1672, 0.1672, 0.0523], ["Ga", 0.3343, 0.4997, 0.0519], ["Ga", 0.5009, 0.8343, 0.0523], ["Ga", 0.5007, 0.3346, 0.0518], ["Ga", 0.6661, 0.6663, 0.0522], ["Ga", 0.834, 0.0009, 0.052], ["Ga", 0.6669, 0.1671, 0.0518], ["Ga", 0.833, 0.4995, 0.0522], ["Ga", 0.0002, 0.8341, 0.0521], ["Ga", 0.0002, 0.3332, 0.0523], ["N", 0.0, 0.5, 0.0651], ["N", 0.1667, 0.8333, 0.0651], ["N", 0.0, 0.0, 0.0651], ["N", 0.1667, 0.3333, 0.0651], ["N", 0.3333, 0.6667, 0.0651], ["N", 0.3333, 0.1667, 0.0651], ["N", 0.5, 0.5, 0.0651], ["N", 0.6667, 0.8333, 0.0651], ["N", 0.5, 0.0, 0.0651], ["N", 0.6667, 0.3333, 0.0651], ["N", 0.8333, 0.6667, 0.0651], ["N", 0.8333, 0.1667, 0.0651], ["Ga", 0.0, 0.5, 0.1045], ["Ga", 0.1667, 0.8333, 0.1045], ["Ga", 0.0, 0.0, 0.1045], ["Ga", 0.1667, 0.3333, 0.1045], ["Ga", 0.3333, 0.6667, 0.1045], ["Ga", 0.3333, 0.1667, 0.1045], ["Ga", 0.5, 0.5, 0.1045], ["Ga", 0.6667, 0.8333, 0.1045], ["Ga", 0.5, 0.0, 0.1045], ["Ga", 0.6667, 0.3333, 0.1045], ["Ga", 0.8333, 0.6667, 0.1045], ["Ga", 0.8333, 0.1667, 0.1045], ["N", 0.1667, 0.6667, 0.1173], ["N", 0.3333, 1.0, 0.1173], ["N", 0.1667, 0.1667, 0.1173], ["N", 0.3333, 0.5, 0.1173], ["N", 0.5, 0.8333, 0.1173], ["N", 0.5, 0.3333, 0.1173], ["N", 0.6667, 0.6667, 0.1173], ["N", 0.8333, 1.0, 0.1173], ["N", 0.6667, 0.1667, 0.1173], ["N", 0.8333, 0.5, 0.1173], ["N", 0.0, 0.8333, 0.1173], ["N", 1.0, 0.3333, 0.1173], ["Ga", 0.1667, 0.6667, 0.1567], ["Ga", 0.3333, 1.0, 0.1567], ["Ga", 0.1667, 0.1667, 0.1567], ["Ga", 0.3333, 0.5, 0.1567], ["Ga", 0.5, 0.8333, 0.1567], ["Ga", 0.5, 0.3333, 0.1567], ["Ga", 0.6667, 0.6667, 0.1567], ["Ga", 0.8333, 1.0, 0.1567], ["Ga", 0.6667, 0.1667, 0.1567], ["Ga", 0.8333, 0.5, 0.1567], ["Ga", 0.0, 0.8333, 0.1567], ["Ga", 1.0, 0.3333, 0.1567], ["N", 0.0, 0.5, 0.1696], ["N", 0.1667, 0.8333, 0.1696], ["N", 0.0, 0.0, 0.1696], ["N", 0.1667, 0.3333, 0.1696], ["N", 0.3333, 0.6667, 0.1696], ["N", 0.3333, 0.1667, 0.1696], ["N", 0.5, 0.5, 0.1696], ["N", 0.6667, 0.8333, 0.1696], ["N", 0.5, 0.0, 0.1696], ["N", 0.6667, 0.3333, 0.1696], ["N", 0.8333, 0.6667, 0.1696], ["N", 0.8333, 0.1667, 0.1696], ["Ga", 0.0, 0.5, 0.2089], ["Ga", 0.1667, 0.8333, 0.2089], ["Ga", 0.0, 0.0, 0.2089], ["Ga", 0.1667, 0.3333, 0.2089], ["Ga", 0.3333, 0.6667, 0.2089], ["Ga", 0.3333, 0.1667, 0.2089], ["Ga", 0.5, 0.5, 0.2089], ["Ga", 0.6667, 0.8333, 0.2089], ["Ga", 0.5, 0.0, 0.2089], ["Ga", 0.6667, 0.3333, 0.2089], ["Ga", 0.8333, 0.6667, 0.2089], ["Ga", 0.8333, 0.1667, 0.2089], ["N", 0.1667, 0.6667, 0.2218], ["N", 0.3333, 1.0, 0.2218], ["N", 0.1667, 0.1667, 0.2218], ["N", 0.3333, 0.5, 0.2218], ["N", 0.5, 0.8333, 0.2218], ["N", 0.5, 0.3333, 0.2218], ["N", 0.6667, 0.6667, 0.2218], ["N", 0.8333, 1.0, 0.2218], ["N", 0.6667, 0.1667, 0.2218], ["N", 0.8333, 0.5, 0.2218], ["N", 0.0, 0.8333, 0.2218], ["N", 1.0, 0.3333, 0.2218], ["H", 0.3333, 1.0, 0.2423], ["H", 0.1667, 0.1667, 0.2423], ["H", 0.3333, 0.5, 0.2423], ["H", 0.5, 0.8333, 0.2423], ["H", 0.6667, 0.6667, 0.2423], ["H", 0.6667, 0.1667, 0.2423], ["H", 0.8333, 0.5, 0.2423], ["H", 0.0, 0.8333, 0.2423], ["H", 1.0, 0.3333, 0.2423], ["N", 0.046, 0.0687, 0.6988], ["N", 0.0008, 0.0087, 0.6057], ["Zn", 0.6153, 0.9769, 0.6706], ["O", 0.997, 0.4925, 0.6017], ["Zn", 0.4541, 0.1281, 0.6671], ["Zn", 0.1099, 0.2588, 0.889], ["Zn", 0.9968, 0.3294, 0.6193], ["O", 0.0148, 0.0157, 0.9611], ["Zn", 0.8237, 0.2089, 0.6764], ["O", 0.8401, 0.1785, 0.9615], ["Zn", 0.6779, 0.683, 0.9446], ["O", 0.3312, 0.1656, 0.9627], ["Zn", 0.2831, 0.6792, 0.7466], ["Zn", 0.9191, 0.9708, 0.8921], ["Zn", 0.635, 0.8064, 0.7401], ["Zn", 0.6637, 0.5844, 0.7128], ["O", 0.1418, 0.8944, 0.7185], ["Zn", 0.4877, 0.8234, 0.6189], ["O", 0.4999, 0.5792, 0.6435], ["Zn", 0.4195, 0.405, 0.6682], ["O", 0.5079, 0.9857, 0.8189], ["O", 0.498, 0.2481, 0.8015], ["Zn", 0.0888, 0.1527, 0.7355], ["O", 0.6209, 0.8667, 0.8538], ["Zn", 0.4983, 0.8211, 0.9455], ["O", 0.2173, 0.195, 0.9116], ["Zn", 0.333, 0.4876, 0.6199], ["O", 0.1585, 0.8242, 0.961], ["O", 0.4851, 0.5456, 0.6971], ["Zn", 0.9265, 0.7151, 0.8942], ["Zn", 0.8341, 0.0073, 0.9457], ["Zn", 0.1119, 0.2617, 0.6798], ["Zn", 0.5702, 0.3469, 0.8351], ["N", 0.5189, 0.1249, 0.7436], ["O", 0.3492, 0.6424, 0.8143], ["O", 0.4885, 0.4729, 0.5979], ["N", 0.0069, 0.567, 0.8184], ["N", 0.0007, 0.3213, 0.9084], ["Zn", 0.8345, 0.0004, 0.6208], ["Ga", 0.0049, 0.509, 0.6711], ["O", 0.3123, 0.3886, 0.7974], ["Zn", 0.6385, 0.2469, 0.7742], ["Zn", 0.8206, 0.1197, 0.7779], ["O", 0.6602, 0.8305, 0.6026], ["O", 0.1637, 0.3412, 0.6013], ["O", 0.509, 0.3192, 0.6498], ["Zn", 0.4807, 0.6817, 0.6739], ["O", 0.9988, 0.3406, 0.6592], ["Zn", 0.1054, 0.7097, 0.7139], ["Zn", 0.9642, 0.8705, 0.7332], ["Zn", 0.9201, 0.3711, 0.8302], ["O", 0.0769, 0.3352, 0.822], ["Zn", 0.6648, 0.1794, 0.9427], ["Ga", 0.4528, 0.3668, 0.7832], ["Ga", 0.4883, 0.2551, 0.7248], ["Zn", 0.3422, 0.006, 0.9472], ["O", 0.8376, 0.6705, 0.9638], ["O", 0.2928, 0.4396, 0.8722], ["O", 0.7263, 0.4883, 0.851], ["Zn", 0.6609, 0.168, 0.6203], ["O", 0.8446, 0.025, 0.8095], ["O", 0.6755, 0.8429, 0.9629], ["O", 0.6451, 0.9604, 0.7637], ["Zn", 0.1614, 0.172, 0.6204], ["O", 0.8625, 0.8164, 0.9173], ["N", 0.6419, 0.1654, 0.6603], ["Zn", 0.1265, 0.7273, 0.8416], ["N", 0.1588, 0.8209, 0.603], ["Zn", 0.3361, 0.9489, 0.7379], ["O", 0.4947, 0.7238, 0.9134], ["O", 0.331, 0.6915, 0.9654], ["O", 0.7736, 0.4527, 0.7604], ["Zn", 0.439, 0.8002, 0.8388], ["Ga", 0.1894, 0.1935, 0.947], ["Zn", 0.1903, 0.6525, 0.7967], ["Zn", 0.9309, 0.4669, 0.7807], ["O", 0.1601, 0.6444, 0.6554], ["N", 0.6669, 0.3337, 0.9613], ["Zn", 0.1361, 0.879, 0.7845], ["Zn", 0.8189, 0.193, 0.8909], ["O", 0.5238, 0.5182, 0.9612], ["O", 0.3628, 0.178, 0.6969], ["O", 0.8176, 0.6651, 0.6028], ["O", 0.1182, 0.5062, 0.7656], ["N", 0.4611, 0.8196, 0.6567], ["N", 0.1613, 0.3279, 0.9625], ["O", 0.2822, 0.7265, 0.8635], ["Zn", 0.4773, 0.1525, 0.8916], ["N", 0.7693, 0.7367, 0.7361], ["Zn", 0.3267, 0.6122, 0.8913], ["Zn", 0.8509, 0.9761, 0.6931], ["Ga", 0.0135, 0.3294, 0.9459], ["Zn", 0.1299, 0.9961, 0.8522], ["Zn", 0.3641, 0.4736, 0.7291], ["Ga", 0.5057, 0.3263, 0.6132], ["O", 0.08, 0.8169, 0.8717], ["O", 0.3137, 0.7916, 0.7135], ["O", 0.7815, 0.0126, 0.9088], ["O", 0.331, 0.6523, 0.6014], ["O", 0.6433, 0.4012, 0.7059], ["N", 0.8704, 0.5412, 0.9088], ["Zn", 0.2675, 0.4569, 0.8336], ["Zn", 0.1667, 0.6634, 0.6174], ["O", 0.0618, 0.9887, 0.7651], ["O", 0.9951, 0.218, 0.7585], ["O", 0.5084, 0.9972, 0.9611], ["N", 0.0, 0.5204, 0.709], ["Zn", 0.6237, 0.8611, 0.8903], ["O", 0.4914, 0.9962, 0.603], ["Zn", 0.3016, 0.8091, 0.6734], ["N", 0.6671, 0.3305, 0.6018], ["O", 0.8234, 0.2389, 0.7155], ["Zn", 0.3662, 0.3206, 0.8846], ["O", 0.5228, 0.3554, 0.9056], ["Zn", 0.0016, 0.8386, 0.6122], ["Zn", 0.8126, 0.4181, 0.7232], ["O", 0.1972, 0.9308, 0.8235], ["O", 0.1803, 0.3497, 0.7161], ["Zn", 0.519, 0.3553, 0.9444], ["O", 0.3538, 0.9875, 0.9103], ["O", 0.7992, 0.2701, 0.7945], ["Zn", 0.2428, 0.8244, 0.8916], ["Zn", 0.8201, 0.4959, 0.9456], ["Zn", 0.6555, 0.0739, 0.7289], ["O", 0.2394, 0.2995, 0.6504], ["O", 0.336, 0.1671, 0.6023], ["Zn", 0.3121, 0.9836, 0.6185], ["Ga", 0.1719, 0.6639, 0.9496], ["Zn", 0.0038, 0.4895, 0.9014], ["O", 0.8119, 0.0275, 0.6582], ["N", 0.0423, 0.0894, 0.8659], ["Zn", 0.9133, 0.923, 0.7926], ["Zn", 0.9906, 0.8365, 0.9472], ["O", 0.8281, 0.1659, 0.6031], ["O", 0.0139, 0.4999, 0.9625], ["Zn", 0.9741, 0.1501, 0.8371], ["O", 0.4191, 0.1984, 0.8572], ["N", 0.2737, 0.8232, 0.7723], ["Zn", 0.1285, 0.344, 0.784], ["O", 0.4241, 0.3473, 0.7467], ["O", 0.8553, 0.5149, 0.6551], ["O", 0.8252, 0.205, 0.852], ["Zn", 0.6954, 0.0375, 0.8325], ["O", 0.671, 0.9284, 0.7075], ["Zn", 0.7056, 0.417, 0.8892], ["Zn", 0.0281, 0.3773, 0.7296], ["Zn", 0.3931, 0.0705, 0.8247], ["Zn", 0.6866, 0.3638, 0.6681], ["Zn", 0.7598, 0.6251, 0.768], ["Zn", 0.4593, 0.6086, 0.7889], ["Zn", 0.852, 0.6084, 0.8235], ["Ga", 0.1855, 0.0252, 0.6899], ["O", 0.2622, 0.9712, 0.6607], ["Zn", 0.4748, 0.9298, 0.781], ["O", 0.908, 0.7486, 0.7958], ["O", 0.4407, 0.6467, 0.751], ["O", 0.1888, 0.6514, 0.9138], ["O", 0.6637, 0.2089, 0.904], ["Zn", 0.8298, 0.4965, 0.6166], ["O", 0.5961, 0.5466, 0.792], ["Zn", 0.6418, 0.652, 0.6163]]}, "definitions": "The barrier for holes is the channel's valence edge less the insulator's, and that for electrons is the insulator's conduction edge less the channel's. By our own rule, the glass's valence edge passes over one filled level for every 20 anions, which in oxides usually puts it 0.2 to 0.7 eV under the highest, and with nitrogen can put it further. Its conduction edge passes over up to as many empty levels that are spread over fewer than ten atoms.", "run_times": ["r²SCAN and HSE06 on the channel's crystal (4 atoms): 11 s on 16 vCPUs (Intel Xeon).", "melt, quench and vibrations of the glass with PET-MAD, 6 runs (137 atoms): 2,970 to 6,340 s each on 4 vCPUs (AMD EPYC).", "r²SCAN relaxation of the glass in the DFT code, 6 runs (137 atoms): 300 to 869 s each on 16 vCPUs (Intel Xeon).", "levels of the glass in the DFT code, once with HSE06 and twice with dielectric-dependent PBE0, 6 runs (137 atoms): 834 to 1,335 s each on 16 vCPUs (Intel Xeon).", "melt and quench of the insulator on the channel with PET-MAD, 10 runs (329 atoms): 1,541 to 2,357 s each on 16 vCPUs (AMD EPYC).", "r²SCAN relaxation of the stack in the DFT code, 10 runs (419 atoms): 474 to 959 s each on 16 vCPUs (Intel Xeon)."]}